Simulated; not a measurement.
{"formula": "BaV2O6·H2O", "space_group": "P2_12_12_1", "property": "the elastic constants, and the bulk, shear and Young's moduli", "method": {"name": "small strains, starting from the crystal as relaxed in SCAN", "program": "VASP 6.6.1", "run_in": "SCAN", "as_run": ["VASP strained the relaxed crystal, in SCAN."], "by_quantity": ["bulk modulus: SCAN, Hill's mean"], "in_general": "The cell is strained slightly along each independent direction, its atoms are relaxed, and the elastic constants are read from the stresses, in the ground state's own method and magnetic order. The moduli are Hill's means for a dense polycrystal at 0 K. They say how a perfect crystal gives at first, and nothing of when it yields or breaks. Our DFT code, VASP or ABINIT gives the forces and stresses, and our own scripts fit the constants to them. Outside our DFT code they also relax the atoms, and they correct VASP's stress for its cutoff."}, "notes": ["VASP strained the relaxed crystal, in SCAN."], "values": {"bulk_modulus_in_GPa": 35, "shear_modulus_in_GPa": 18, "Young's_modulus_in_GPa": 46}, "structure": {"cell": {"a": 7.369, "b": 8.979, "c": 9.746}, "sites": [["Ba", "4a", 0.2369, 0.1043, 0.4737], ["V", "4a", 0.0306, 0.7706, 0.6769], ["V", "4a", 0.2213, 0.4967, 0.492], ["O", "4a", 0.0078, 0.2375, 0.66], ["O", "4a", 0.0547, 0.595, 0.5912], ["O", "4a", 0.1025, 0.3813, 0.3948], ["O", "4a", 0.1045, 0.859, 0.3353], ["O", "4a", 0.1418, 0.6043, 0.0856], ["O", "4a", 0.1576, 0.3734, 0.8897], ["O", "4a", 0.2144, 0.8729, 0.6704], ["H", "4a", 0.0151, 0.8712, 0.262], ["H", "4a", 0.1515, 0.759, 0.3259]], "relaxed_in": "SCAN", "starting_structure": "one from the Crystallography Open Database (Avtamonova et al., Izvestiya Akademii Nauk SSSR, Neorganicheskie Materialy, 1988), to which we added H by geometry"}, "notes_on_the_results": {"notes": ["Elastic constants in GPa (atoms relaxed under strains of about 1%, x along a and y in the plane of a and b): C₁₁ = 65.4, C₁₂ = 31.3, C₁₃ = 25.1, C₂₂ = 79.7, C₂₃ = 25.1, C₃₃ = 33.5, C₄₄ = 15.3, C₅₅ = 21.7, C₆₆ = 27.6.", "A polycrystal, by Hill's mean: bulk modulus 34.7 GPa, shear modulus 18.0 GPa, Young's modulus 46.0 GPa, Poisson's ratio 0.28."]}, "run_times": {"this_calculation": ["The learned potential PET-OMat, finite-difference Hessian to precondition DFT's relaxation, 7 runs (48 atoms): 23 to 41 s each on 4 vCPUs (AMD EPYC), summing to 4.4 min.", "VASP, SCAN relaxation in a fixed cell for the elastic constants, 6 runs (48 atoms, 36 k-points): from 2.2 h (17 steps) to 4.0 h (20 steps) on 32 vCPUs, summing to 19 h.", "VASP, SCAN relaxation in a fixed cell for the elastic constants (48 atoms, 36 k-points, 5 steps): 3.9 h on 16 vCPUs (AMD EPYC).", "Together these used 668 vCPU-hours."]}}